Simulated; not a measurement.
{"title": "H(g) + H* → H₂(g), at a surface Si atom on H-covered 4H-SiC(0001)", "sort": "abstraction by a radical", "process": "epitaxy on 4H-SiC from the vapour, or its doping, pretreatment or contamination", "equation": "H(g) + H* → H₂(g)", "surface": "H-covered 4H-SiC(0001): the face that ends in Si. Each dangling bond bears H. The site is a surface Si atom. In the equation, * marks a group on the surface.", "molecules": ["atomic hydrogen"], "series": [{"series": "abstraction by a radical, as the crystal changes (reaction: H(g) + H* → H₂(g); face: (0001); cover of the other sites: H)", "what_changes": "the crystal", "here": "4H-SiC, at a surface Si atom"}, {"series": "abstraction by a radical, as the reaction changes (crystal: 4H-SiC; face: (0001); cover of the other sites: H; at a surface Si atom)", "what_changes": "the reaction", "here": "H(g) + H* → H₂(g)"}, {"series": "abstraction by a radical, as the face changes (reaction: H(g) + H* → H₂(g); crystal: 4H-SiC; cover of the other sites: H)", "what_changes": "the face", "here": "(0001), at a surface Si atom"}], "method": {"slab": "The slab has 8 atomic layers, and was built at the bulk's r²SCAN+rVV10 lattice constants. Its lowest two layers are held, as is the underside's ending of H. The top's reconstruction and cover were chosen, and weren't tested against others. For this record DFT relaxed all but the 36 held atoms of the slab's 120 (Si₄₈C₄₈H₂₄), in a periodic cell of 10.65 by 10.65 Å at 120° (0.98 nm²) that is 25 Å high.", "dft": "Plane-wave PAW DFT in our DFT code, with a cutoff of 510 eV (around which the plane waves fade out), a 2×2 mesh of k-points shifted from Γ by 0.5 and 0.5 of a step, Gaussian smearing of 0.02 eV and a dipole correction. Each gas is one molecule in a box, at the same cutoff. Structures were converged on r²SCAN+rVV10's own forces, to 0.03 eV/Å unless a doubt says otherwise, by our optimiser, in which a learned potential only chooses the next point. Each energy is then a single point with a search for lower electronic states, magnetic ones included. The values in HSE06-D3(BJ), rev-vdW-DF2, RPBE and ωB97M-V are such single points on r²SCAN+rVV10's structures, and not those methods' own minima or saddles. RPBE has no dispersion term, so can put a state that dispersion binds, as it does a large adsorbed molecule, far too high.", "search": "Paths were searched with the potential PET-MAD (PET-MAD-S 1.6, learned from r²SCAN without spin), with D3(BJ) added. From 1 choice of reacting atoms it relaxed 80 poses with the bonds half made, tried to climb from 3 of them to saddles, and drove the bonds from 10 other starts, and found 10 paths, repeats included. One of the lowest paths was then tried in DFT. A lower path, or another reaction altogether, may exist. Any barrier between the gas and the path's start wasn't searched for in DFT.", "clusters": "A value “on a cluster” is the slab's in ωB97M-V, plus the named method's less ωB97M-V's on C3H11Si, which is cut from each structure around the reacting atoms, with H on its 9 cut bonds. A gas is its own cluster. Those runs are our DFT code's, all-electron and scalar-relativistic, with the functionals in x2c-TZVPPall with added diffuse functions, and with no counterpoise correction. CCSD(T) is on restricted Hartree–Fock orbitals, with a frozen core and frozen natural orbitals, in x2c-TZVPPall, and MP2 adds the step to x2c-QZVPPall with diffuse functions, without extrapolating. Whatever the cluster leaves out, such as most of a molecule's binding by dispersion, stays the hybrid's. As a test of the cut, the change from r²SCAN+rVV10 to ωB97M-V in the reaction energy differs by 0.02 eV between cluster and slab, or 3% of that value.", "zero_point_terms": "They are harmonic, from the vibrations of 6 atoms at and around the reacting bonds, with all the others held. Each is for r²SCAN+rVV10's own states, and needn't suit a method whose value is between others."}, "known_errors": ["This sort of step missed our check against measurements. Against 3 measured activation energies for an H atom to take hydrogen from silicon or diamond, with zero-point terms added and the lowest of our mechanisms for each, r²SCAN+rVV10 was off by 0.15 eV on average (131% of their mean size), and too low in each. Most of that error is diamond's, as silicon has almost no barrier.", "In 94 random steps of this kind, a second search with two to four times the tries found a path more than 0.1 eV lower, or one with no barrier, in 6, where barriers averaged 1.0 eV. Six slower ones hadn't ended, and neither search can find a mechanism that wasn't among its routes.", "On our structures, mostly of non-metals, VASP's single points repeated 133 of r²SCAN+rVV10's barriers to 0.008 eV on average (1% of their mean size), and 159 reaction energies to 0.012 eV (1%). A finer k-mesh moved such values by under 0.01 eV on average (under 1%), and by 0.17 eV at most.", "Energies are electronic ones, extrapolated to no smearing, with no zero-point, thermal or entropy terms and no spin–orbit coupling. They hold for this slab and coverage, and the slab's size wasn't varied for this case."], "reacting_bonds": {"site_and_mechanism": "the radical bonds to the H atom", "bonds_to_form": ["H121–H119"], "bonds_to_break": ["Si5–H119"]}, "outcome": "No barrier was found along this path. DFT followed it downhill to the reacted state. It starts 0.06 eV below the reactants apart, with the gas's nearest atom 1.9 Å from one of the surface's. That took a rough scan of the bonds' lengths out of a shallow minimum, which rose by no more than 0.01 eV. The path's largest rise is from the path's end to the products apart.", "values": [{"quantity": "barrier from the path's start to its end", "definition": "No saddle was found, in r²SCAN+rVV10. The other methods didn't test that.", "eV": {"r²SCAN+rVV10": 0.0}}, {"quantity": "largest rise", "definition": "Each method's own largest rise from one state to a later one, between the reactants and the products, among the states that it calculated. In r²SCAN+rVV10 it's from the path's end to the products apart.", "eV": {"r²SCAN+rVV10": 0.03, "CCSD(T) on a cluster": 0.05, "HSE06-D3(BJ)": 0.05, "rev-vdW-DF2": 0.04, "RPBE": 0.07, "ωB97M-V": 0.06}, "agreement": "The slab's 4 methods with dispersion span 0.03 eV.", "zero_point_term_to_add_eV": {"r²SCAN+rVV10": -0.04}}, {"quantity": "adsorption energy", "definition": "The energy of the path's start less that of the reactants apart. It's negative where the gas binds, before it reacts. Only places near the reacting sites were searched.", "eV": {"r²SCAN+rVV10": -0.06, "CCSD(T) on a cluster": 0.02, "HSE06-D3(BJ)": -0.01, "rev-vdW-DF2": -0.07, "RPBE": 0.07, "ωB97M-V": 0.06}, "agreement": "The slab's 4 methods with dispersion disagree on the sign, and span 0.13 eV. RPBE, without dispersion, has the opposite sign to r²SCAN+rVV10.", "zero_point_term_to_add_eV": {"r²SCAN+rVV10": 0.0}}, {"quantity": "reaction energy", "definition": "The energy of the products apart less that of the reactants apart. It's negative where the step releases energy. The surface after was relaxed from this path's end, and may not be in its lowest form.", "eV": {"r²SCAN+rVV10": -0.75, "CCSD(T) on a cluster": -0.61, "HSE06-D3(BJ)": -0.58, "rev-vdW-DF2": -0.87, "RPBE": -0.87, "ωB97M-V": -0.53}, "agreement": "The slab's 4 methods with dispersion agree on the sign, and span 0.34 eV, or 45% of r²SCAN+rVV10's value. RPBE, without dispersion, has the same sign as r²SCAN+rVV10.", "zero_point_term_to_add_eV": {"r²SCAN+rVV10": 0.03}}, {"quantity": "reaction energy before anything leaves", "definition": "The energy of the path's end less that of the reactants apart.", "eV": {"r²SCAN+rVV10": -0.78, "CCSD(T) on a cluster": -0.66, "HSE06-D3(BJ)": -0.64, "rev-vdW-DF2": -0.91, "RPBE": -0.87, "ωB97M-V": -0.57}, "agreement": "The slab's 4 methods with dispersion agree on the sign, and span 0.34 eV, or 44% of r²SCAN+rVV10's value. RPBE, without dispersion, has the same sign as r²SCAN+rVV10.", "zero_point_term_to_add_eV": {"r²SCAN+rVV10": 0.07}}, {"quantity": "desorption energy of what leaves", "definition": "The energy of the products apart less that of the path's end. It includes the surface's relaxation afterwards, and no barrier to it was searched for.", "eV": {"r²SCAN+rVV10": 0.03, "CCSD(T) on a cluster": 0.05, "HSE06-D3(BJ)": 0.05, "rev-vdW-DF2": 0.04, "RPBE": 0.0, "ωB97M-V": 0.04}, "agreement": "The slab's 4 methods with dispersion agree on the sign, and span 0.02 eV.", "zero_point_term_to_add_eV": {"r²SCAN+rVV10": -0.04}}], "states": {"about": "All of these are r²SCAN+rVV10's, unless a key names another method. An atom's number is its place in the cell, and a bonded neighbour is any atom within about 1.3 times the sum of the covalent radii, which at a saddle can be a mere contact. Energies count from the surface before the step, with any arriving gas far away. Stiff vibrations are the harmonic ones above 1300 cm⁻¹, of the atoms around the reacting bonds alone. Atoms' moments are Hirshfeld's. A slab's gap and edges are those of the whole thin slab at its k-points, surface states and underside included, so they aren't the material's own. Those points omit Γ, so they can overstate even the slab's gap, and serve only to compare states. Where a molecule has no bound empty level, its LUMO is a state of its box. The dipole is the whole cell's, and is positive where its positive end is on top.", "in_order": [{"state": "the surface before the step", "is": "a minimum", "lengths_Å": {"Si5–H119": 1.49}, "stiff_vibrations_per_cm": [2171], "bonded_neighbours_Å": {"Si5": "H119 1.49, C18 1.88, C19 1.88, C15 1.88", "H119": "Si5 1.49"}, "bader_charges_e": {"Si5": 2.86, "H119": -0.69}, "gap_eV": {"r²SCAN+rVV10": 3.15, "HSE06-D3(BJ)": 3.76}, "band_edges_from_the_vacuum_eV": {"r²SCAN+rVV10": {"highest_filled": -6.18, "lowest_empty": -3.02}, "HSE06-D3(BJ)": {"highest_filled": -6.55, "lowest_empty": -2.79}}, "dipole_e_Å": -0.99}, {"state": "the arriving gas", "is": "an atom of H", "bonded_neighbours_Å": {"H121": "none"}, "bader_charges_e": {"H121": 0.0}, "moments_muB": {"molecule": 1.0, "H121": 1.0}}, {"state": "the path's start", "is": "a minimum", "energy_eV": -0.06, "lengths_Å": {"H121–H119": 1.92, "Si5–H119": 1.5}, "stiff_vibrations_per_cm": [2065], "bonded_neighbours_Å": {"Si5": "H119 1.50, C18 1.88, C19 1.88, C15 1.88", "H119": "Si5 1.50", "H121": "none"}, "bader_charges_e": {"Si5": 2.85, "H119": -0.67, "H121": -0.02}, "moments_muB": {"cell": 1.0, "H121": 0.85}, "gap_eV": {"r²SCAN+rVV10": 3.11, "HSE06-D3(BJ)": 3.75}, "dipole_e_Å": -1.02}, {"state": "the path's end", "is": "a minimum", "energy_eV": -0.78, "lengths_Å": {"H121–H119": 0.74, "Si5–H119": 3.6}, "stiff_vibrations_per_cm": [4398], "bonded_neighbours_Å": {"Si5": "C19 1.88, C18 1.88, C15 1.88", "H119": "H121 0.74", "H121": "H119 0.74"}, "bader_charges_e": {"Si5": 2.17, "H119": -0.01, "H121": 0.0}, "moments_muB": {"cell": 1.0, "Si5": 0.57}, "gap_eV": {"r²SCAN+rVV10": 1.75, "HSE06-D3(BJ)": 2.17}, "dipole_e_Å": -1.0}, {"state": "the surface after the step", "is": "a minimum", "bonded_neighbours_Å": {"Si5": "C15 1.88, C19 1.88, C18 1.88"}, "bader_charges_e": {"Si5": 2.16}, "moments_muB": {"cell": 1.0, "Si5": 0.59}, "gap_eV": {"r²SCAN+rVV10": 1.75, "HSE06-D3(BJ)": 2.18}, "band_edges_from_the_vacuum_eV": {"r²SCAN+rVV10": {"highest_filled": -5.32, "lowest_empty": -3.57}, "HSE06-D3(BJ)": {"highest_filled": -5.56, "lowest_empty": -3.38}}, "dipole_e_Å": -1.0}, {"state": "the leaving gas", "is": "a molecule of H₂", "lengths_Å": {"H121–H119": 0.74}, "stiff_vibrations_per_cm": [4430], "bonded_neighbours_Å": {"H119": "H121 0.74", "H121": "H119 0.74"}, "bader_charges_e": {"H119": 0.0, "H121": 0.0}, "homo_lumo_gap_eV": {"r²SCAN+rVV10": 10.91, "HSE06-D3(BJ)": 11.49}}]}, "structures": {"about": "Positions in Å of the reacting groups and the atoms that hold them, with the vacuum along +z. The slab is periodic in its plane, so two bonded atoms may be printed a cell apart. The minima and saddles are r²SCAN+rVV10's.", "the path's start": "Si5 1.78 3.08 15.24; C15 0.89 1.54 14.63; C18 3.55 3.08 14.63; C19 0.89 4.61 14.63; H119 1.77 3.06 16.74; H121 1.68 2.05 18.37", "the path's end": "Si5 1.78 3.07 15.22; C15 0.88 1.53 14.62; C18 3.56 3.07 14.62; C19 0.88 4.62 14.62; H119 1.75 3.01 18.82; H121 1.75 3.00 19.56"}, "run_times": ["relaxations with the learned potential PET-MAD and D3(BJ) (120 atoms): 16 s on 8 vCPUs (Intel Xeon).", "search for the step's paths with the learned potential PET-MAD and D3(BJ) (121 atoms): 360 s on 16 vCPUs (Intel Xeon).", "r²SCAN+rVV10 relaxation in our DFT code, with the learned potential PET-MAD choosing the steps, 2 runs (119 to 120 atoms): 25 to 120 s each on 16 vCPUs (AMD EPYC).", "r²SCAN+rVV10 single point in our DFT code, with a search for lower electronic states, 4 runs (119 to 121 atoms): 63 to 212 s each on 16 vCPUs (AMD EPYC, Intel Xeon).", "r²SCAN+rVV10 relaxation of a molecule in our DFT code, with the learned potential PET-MAD choosing the steps, 2 runs (1 to 2 atoms): 14 to 35 s each on 8 vCPUs (AMD EPYC).", "r²SCAN+rVV10 single point of a molecule in our DFT code, with a search for lower electronic states, 2 runs (1 to 2 atoms): 17 to 34 s each on 8 vCPUs (AMD EPYC).", "r²SCAN+rVV10 search for saddles and their ends in our DFT code, with the learned potential PET-MAD choosing the steps (121 atoms): 393 s on 16 vCPUs (AMD EPYC).", "rev-vdW-DF2 single point of a molecule in our DFT code, with a search for lower electronic states, 2 runs (1 to 2 atoms): 10 to 19 s each on 8 vCPUs (AMD EPYC, Intel Xeon).", "RPBE single point of a molecule in our DFT code, with a search for lower electronic states, 2 runs (1 to 2 atoms): 5 to 7 s each on 8 vCPUs (AMD EPYC).", "HSE06-D3(BJ) single point of a molecule in our DFT code, with a search for lower electronic states, 2 runs (1 to 2 atoms): 8 s each on 8 vCPUs (AMD EPYC).", "ωB97M-V single point of a molecule in our DFT code, with a search for lower electronic states, 2 runs (1 to 2 atoms): 18 to 23 s each on 8 vCPUs (AMD EPYC).", "rev-vdW-DF2 single point in our DFT code, with a search for lower electronic states (120 atoms): 41 s on 16 vCPUs (AMD EPYC).", "RPBE single point in our DFT code, with a search for lower electronic states (120 atoms): 37 s on 16 vCPUs (AMD EPYC).", "HSE06-D3(BJ) single point in our DFT code, with a search for lower electronic states (120 atoms): 16 s on one H200.", "ωB97M-V single point in our DFT code, with a search for lower electronic states (120 atoms): 37 s on one H200.", "rev-vdW-DF2 single points on 3 structures in our DFT code, with a search for lower electronic states (121 atoms): 252 s on 16 vCPUs (AMD EPYC).", "RPBE single points on 3 structures in our DFT code, with a search for lower electronic states (121 atoms): 143 s on 16 vCPUs (AMD EPYC).", "HSE06-D3(BJ) single points on 3 structures in our DFT code, with a search for lower electronic states (121 atoms): 38 s on one H200.", "ωB97M-V single points on 3 structures in our DFT code, with a search for lower electronic states (121 atoms): 245 s on one H200.", "r²SCAN+rVV10 force constants by finite differences in our DFT code, 4 runs (119 to 121 atoms): 174 to 551 s each on 16 vCPUs (AMD EPYC).", "r²SCAN+rVV10 force constants by finite differences in our DFT code, 2 runs (1 to 2 atoms): 20 to 24 s each on 8 vCPUs (AMD EPYC).", "single points of a molecule or a capped cluster in HSE06-D3(BJ), ωB97M-V, r²SCAN+rVV10, in a triple-zeta basis, in our DFT code, 6 runs (1 to 15 atoms): 3 to 14 s each on 8 vCPUs (AMD EPYC, Intel Xeon).", "CCSD(T) of a molecule or a capped cluster in a triple-zeta basis, with MP2 in a quadruple-zeta one, in our DFT code, 6 runs (1 to 15 atoms): 2 to 161 s each on 8 vCPUs (AMD EPYC, Intel Xeon)."]}